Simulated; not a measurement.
{"formula": "Mg8Mn3O11", "space_group": "R-3m", "property": "Bader charges", "method": {"name": "r²SCAN+U (U = 1.7 eV on Mn), with Bader's analysis of the density", "program": "our DFT code", "known_error": "In our tests on over 100 crystals, our DFT code's and VASP's mean charges of an element differed by 0.01 e in the median, and by about 0.3 e at most, in perchlorates, where our DFT code's match a calculation with all the electrons."}, "notes": ["Sites are numbered by element in the order of the structure's list, and are given only where an element's atoms differ by 0.05 e or more.", "A Bader charge is not an oxidation state: in a salt it's usually smaller, and in an alloy it also counts how the atoms share the space.", "Our own script averages the atoms' charges, and gives any maximum of the density on a bond between two like atoms of a non-metal or metalloid to those atoms.", "The remaining notes are on the crystal's structure and ground state.", "A non-collinear magnetic order, of which none was calculated, may be lower.", "In our tests on oxides of divalent Mn or Ni, the gap in r²SCAN with a U was mostly too narrow, by up to 1.8 eV.", "r²SCAN+U can choose the wrong magnetic order, or give one to a crystal that really has none."], "structure": {"cell": {"a": 3.013, "c": 81.915}, "sites": [["Mg", "6c", 0, 0, 0.1814], ["Mg", "6c", 0, 0, 0.2728], ["Mg", "6c", 0, 0, 0.3643], ["Mg", "6c", 0, 0, 0.4557], ["Mn", "3a", 0, 0, 0], ["Mn", "6c", 0, 0, 0.0914], ["O", "3b", 0, 0, 0.5], ["O", "6c", 0, 0, 0.0457], ["O", "6c", 0, 0, 0.1372], ["O", "6c", 0, 0, 0.2254], ["O", "6c", 0, 0, 0.3168], ["O", "6c", 0, 0, 0.4083]], "relaxed_in": "r²SCAN+U (U = 1.7 eV on Mn)", "starting_structure": "a calculated one from the Materials Project"}, "values": {"mean_charges_e": {"Mg": 1.75, "Mn": 1.47, "O": -1.67}, "charges_of_unlike_sites_e": {"O1": -1.74, "O2": -1.74, "O3": -1.74, "O4": -1.61, "O5": -1.61, "O6": -1.61}, "mean_basin_volumes_Å3": {"Mg": 4.5, "Mn": 9.3, "O": 13.7}}, "ground_state": {"method": "r²SCAN+U", "program": "our DFT code", "energy_above_hull_meV_per_atom": 14, "magnetic_order": "antiferromagnetic"}, "run_times": {"this_property": ["Our DFT code, r²SCAN+U single point with Bader charges (44 atoms, 120 k-points, spin-polarised): 59 s on 16 vCPUs (AMD EPYC)."]}}